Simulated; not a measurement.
{"material": "amorphous SiO₂/largely crystalline HfO₂ with an oxide layer of 50% Gd and 50% Nb", "family": "dipole layers between amorphous silica and largely crystalline hafnia", "design": {"dopant": "Nb", "codopant": "Gd", "share": 50}, "added_cations_1e14_per_cm2": {"Gd": 3.63, "Nb": 3.63}, "method": "Learned potentials made this structure. NEP89 quenched the two films, and PET-MAD relaxed them, and then, with every mass set to 25 u, melted the middle of the stack at 5000 K, held it at 3200 K for 4.5 ps, cooled it to 1400 K in 9 ps and then to 100 K, and relaxed it. r²SCAN in VASP at 420 eV (PAW, Γ point, dipole correction) then relaxed it for up to 12 steps, towards 0.12 eV/Å. Atoms tagged 0 stayed where the potentials put them, and those tagged 2 moved as one body. A threshold shift is the vacuum step of a blank, which is the same stack with a layer of HfO₂, less this stack's. The learned potential is poor for open 4f shells, so it melted Y in place of Gd, and only the DFT relaxation tells the two apart. There Gd is trivalent, with its 4f electrons held in the core, so their levels are left out of the gap. Our DFT code has no PAW file of Eu, Gd or Yb with 4f in the core, so VASP calculated these cells. The undoped ones are our DFT code's.", "check_against_measurements": "This method missed its check: for six elements, differences between mean shifts were 0.32 V off, where 0.25 was allowed and predicting no change gives 0.44. That supports a large change's direction, and not its size. The other quantities are unchecked. Measured with Gd alone, in other stacks: about −0.35 V from a cap of unknown dose, though +0.11 V without the gate's silicon overlayer (Caraveo-Frescas et al., Applied Physics Letters, 2012). No measured shift was compared for Nb.", "limits": "There is no silicon channel, gate metal or fixed charge, and the layer was put at the interface by hand. The potentials have no explicit long-range electrostatics. PET-MAD's energies favour large dipoles more than r²SCAN's do, so it probably exaggerates differences between layers. The slab's free faces can set its gap. The melt's height is fixed by an assumed volume for each oxide, which the added thickness mostly repeats.", "note": "This is one small glass. Its step scatters from glass to glass by 0.6 to 1.2 V, depending on the layer, so only the mean of many is a prediction. A state's shares are of its weight inside VASP's PAW spheres, and another division would give other shares.", "zero_of_the_shifts": "The blank only adds HfO₂ to HfO₂, which should shift nothing, yet its vacuum step lies 0.26 ± 0.05 V from that of the stack with no layer, for an unknown cause. So the zero of these shifts is unsure by about that much, and those from the blank were mostly more negative than the measured ones. This layer's mean shift is negative from the blank and positive from the stack with no layer, so the calculation doesn't show which way it moves a threshold.", "threshold_shift_of_all_cells_V": {"mean": -0.213, "standard_error": 0.074, "cells": 127, "mean_from_the_stack_with_no_layer": 0.05}, "r2SCAN": {"vacuum_step_hafnia_less_silica_eV": -1.091, "slab_gap_eV": 3.328, "highest_filled_state_shares": {"O": 0.88, "Si": 0.0, "Hf": 0.07, "Gd": 0.03, "Nb": 0.02}, "lowest_empty_state_shares": {"O": 0.16, "Si": 0.0, "Hf": 0.1, "Gd": 0.02, "Nb": 0.72}, "threshold_shift_V": -0.429, "largest_force_left_eV_per_angstrom": 0.156, "dopants": {"Gd": {"effective_coordination_number": 5.01, "oxygen_bond_angstrom": 2.27, "share_of_its_oxygens_on_Si": 0.12, "share_of_its_oxygens_on_Hf": 0.62}, "Nb": {"effective_coordination_number": 4.55, "oxygen_bond_angstrom": 1.927, "share_of_its_oxygens_on_Si": 0.05, "share_of_its_oxygens_on_Hf": 0.79}}, "Si_O_Si_bridges": 46, "oxygens_on_one_Si": 4, "O_O_bonds": 0}, "structure_from_the_learned_potentials": {"cell_angstrom": [10.5, 10.5, 30.0], "elements": "O Si O Si O O O Si O O Si Si O O Si Si O Si O Si O O O O O O Si O O Si Si O Si O O O O O O O O O Si O Si Si Si Si O O O O O O O O Si Si O O O O Si Si O O Si O O O O Si O O Hf O Hf O O O O O O O Hf Hf O Hf O O O O O O O O O O O Hf O Hf O O O Hf Hf O Hf O Hf O O O O Hf O O O O O Hf Hf Hf O Hf O Hf O O O O O Hf Hf O Hf Hf Hf O Hf O Hf O O O Gd O O Nb O Gd Nb O O O Gd O O O O O O O O Gd Nb Nb", "tags": "100110101110011100010110001110011100100000011001011110001000101100111110121121111111111222122111222222212111222122212121222111112221211222211122111111111111111111111111", "positions_angstrom": [[5.462, 1.416, 12.694], [8.084, 5.656, 6.864], [2.458, 1.23, 8.06], [0.837, 1.776, 12.088], [4.192, 6.047, 10.155], [4.621, 7.228, 5.769], [2.559, 3.183, 10.049], [8.967, 0.831, 7.449], [1.73, 6.56, 13.89], [5.62, 8.042, 10.616], [3.042, 3.524, 11.536], [7.81, 8.662, 7.066], [7.625, 8.585, 8.699], [8.383, 6.785, 10.79], [2.348, 6.452, 12.408], [6.534, 9.126, 9.845], [8.011, 5.58, 8.493], [2.859, 3.557, 6.031], [8.404, 7.239, 6.537], [7.768, 6.414, 12.239], [5.014, 1.647, 7.507], [0.101, 8.699, 13.829], [10.12, 2.867, 12.279], [6.356, 9.006, 6.434], [0.539, 3.223, 8.229], [4.599, 8.04, 8.233], [5.906, 2.524, 11.584], [9.22, 4.349, 10.397], [6.221, 5.936, 12.036], [5.016, 5.669, 6.183], [3.93, 6.607, 8.659], [7.154, 9.795, 11.221], [1.236, 7.381, 9.543], [2.388, 4.878, 12.058], [9.648, 1.973, 6.5], [4.716, 5.544, 7.761], [0.928, 1.074, 10.603], [10.43, 6.488, 9.217], [6.643, 5.344, 6.099], [5.637, 10.237, 9.022], [2.336, 6.854, 8.417], [2.965, 3.714, 7.643], [6.07, 1.26, 8.654], [7.41, 3.036, 11.936], [5.002, 6.763, 11.362], [10.417, 3.417, 6.71], [4.815, 8.59, 6.703], [10.07, 9.856, 12.9], [9.85, 0.458, 8.743], [9.987, 9.599, 11.271], [8.564, 10.309, 13.3], [2.31, 2.369, 12.429], [1.634, 7.179, 11.119], [3.967, 4.629, 5.436], [7.546, 1.38, 8.007], [0.984, 8.976, 9.308], [7.34, 9.382, 12.806], [3.644, 0.997, 6.918], [3.87, 9.921, 6.488], [9.304, 4.615, 6.479], [4.649, 3.573, 11.698], [1.226, 3.705, 5.728], [9.05, 5.805, 9.696], [8.848, 3.798, 11.874], [8.76, 9.914, 6.661], [3.258, 1.998, 5.672], [0.181, 10.254, 9.947], [6.188, 9.556, 13.951], [5.949, 2.104, 10.021], [8.63, 5.142, 12.823], [0.58, 0.612, 13.164], [2.073, 2.758, 8.595], [1.533, 2.588, 20.801], [3.228, 9.157, 22.742], [8.55, 3.767, 19.131], [8.486, 7.79, 20.91], [1.475, 8.043, 23.027], [1.546, 7.699, 20.813], [1.358, 0.028, 20.38], [3.076, 2.334, 18.633], [5.157, 5.243, 20.218], [1.404, 5.196, 20.723], [3.46, 9.833, 14.035], [3.024, 4.919, 18.994], [3.234, 1.08, 20.406], [3.225, 6.392, 20.472], [5.039, 0.003, 20.777], [10.226, 0.13, 24.13], [8.475, 4.227, 24.556], [4.974, 4.227, 24.564], [3.425, 10.228, 18.924], [8.477, 1.421, 24.505], [1.478, 9.481, 24.554], [4.973, 7.733, 20.926], [3.476, 7.584, 18.864], [6.723, 10.334, 18.84], [10.225, 9.157, 22.741], [8.474, 9.479, 24.556], [4.975, 6.67, 24.506], [3.227, 5.377, 24.132], [10.223, 1.38, 22.546], [3.228, 0.126, 24.133], [1.472, 6.671, 24.499], [8.478, 10.498, 20.697], [1.472, 1.423, 24.503], [10.189, 1.109, 20.434], [10.244, 6.473, 20.423], [8.074, 0.394, 16.104], [6.726, 0.128, 24.132], [3.228, 3.907, 22.741], [8.474, 2.792, 23.03], [6.747, 7.734, 18.997], [6.722, 3.908, 22.743], [3.227, 1.38, 22.55], [4.976, 9.478, 24.56], [2.145, 1.744, 16.711], [6.72, 6.631, 22.55], [3.259, 1.96, 15.12], [6.723, 9.159, 22.74], [10.332, 5.007, 18.845], [10.225, 6.629, 22.546], [8.474, 8.042, 23.03], [6.724, 5.376, 24.134], [5.042, 9.085, 19.251], [0.275, 1.753, 15.958], [8.415, 9.065, 19.218], [9.751, 0.066, 18.478], [6.58, 9.439, 16.003], [1.478, 4.229, 24.556], [3.227, 6.63, 22.549], [4.979, 1.421, 24.509], [8.516, 2.533, 20.838], [8.477, 6.668, 24.5], [4.815, 3.724, 18.887], [6.819, 6.362, 20.46], [10.227, 3.905, 22.741], [4.976, 8.04, 23.031], [1.477, 2.791, 23.029], [10.226, 5.377, 24.129], [10.1, 7.834, 18.917], [6.677, 1.215, 20.424], [6.657, 2.792, 19.079], [4.975, 2.79, 23.033], [6.724, 1.382, 22.549], [1.799, 10.23, 16.757], [8.193, 8.545, 17.076], [4.268, 6.665, 16.978], [3.881, 7.057, 12.496], [9.34, 6.044, 16.046], [4.518, 0.774, 14.279], [8.504, 3.006, 17.198], [1.58, 9.024, 18.71], [7.885, 6.662, 16.964], [7.784, 7.811, 13.032], [5.076, 8.78, 17.124], [2.123, 7.087, 16.466], [0.895, 5.469, 15.779], [10.343, 2.476, 18.901], [1.543, 3.784, 17.116], [4.952, 4.658, 17.215], [6.439, 6.979, 15.88], [5.439, 0.637, 15.844], [8.506, 5.23, 20.667], [4.809, 2.502, 20.816], [7.502, 5.422, 18.368], [1.835, 8.773, 15.001], [1.404, 3.891, 19.225], [9.305, 1.372, 17.01]]}, "structure_after_r2SCAN": {"cell_angstrom": [10.5, 10.5, 30.0], "elements": "O Si O Si O O O Si O O Si Si O O Si Si O Si O Si O O O O O O Si O O Si Si O Si O O O O O O O O O Si O Si Si Si Si O O O O O O O O Si Si O O O O Si Si O O Si O O O O Si O O Hf O Hf O O O O O O O Hf Hf O Hf O O O O O O O O O O O Hf O Hf O O O Hf Hf O Hf O Hf O O O O Hf O O O O O Hf Hf Hf O Hf O Hf O O O O O Hf Hf O Hf Hf Hf O Hf O Hf O O O Gd O O Nb O Gd Nb O O O Gd O O O O O O O O Gd Nb Nb", "tags": "100110101110011100010110001110011100100000011001011110001000101100111110121121111111111222122111222222212111222122212121222111112221211222211122111111111111111111111111", "positions_angstrom": [[5.568, 1.433, 12.568], [8.084, 5.656, 6.864], [2.458, 1.23, 8.06], [0.855, 1.763, 12.071], [4.212, 6.05, 10.148], [4.621, 7.228, 5.769], [2.557, 3.204, 10.04], [8.967, 0.831, 7.449], [1.792, 6.654, 13.881], [5.644, 8.047, 10.611], [3.042, 3.552, 11.526], [7.81, 8.662, 7.066], [7.625, 8.585, 8.699], [8.386, 6.797, 10.776], [2.375, 6.484, 12.395], [6.543, 9.133, 9.837], [8.011, 5.58, 8.493], [2.859, 3.557, 6.031], [8.404, 7.239, 6.537], [7.788, 6.439, 12.234], [5.014, 1.647, 7.507], [0.026, 8.666, 13.769], [10.118, 2.83, 12.248], [6.356, 9.006, 6.434], [0.539, 3.223, 8.229], [4.599, 8.04, 8.233], [5.935, 2.6, 11.513], [9.287, 4.37, 10.385], [6.247, 5.937, 12.024], [5.016, 5.669, 6.183], [3.93, 6.607, 8.659], [7.159, 9.834, 11.187], [1.236, 7.384, 9.536], [2.397, 4.909, 12.053], [9.648, 1.973, 6.5], [4.716, 5.544, 7.761], [0.953, 1.065, 10.584], [10.43, 6.488, 9.217], [6.643, 5.344, 6.099], [5.637, 10.237, 9.022], [2.336, 6.854, 8.417], [2.965, 3.714, 7.643], [6.07, 1.26, 8.654], [7.429, 3.118, 11.854], [5.033, 6.765, 11.348], [10.417, 3.417, 6.71], [4.815, 8.59, 6.703], [10.054, 9.846, 12.84], [9.85, 0.458, 8.743], [9.967, 9.6, 11.224], [8.58, 10.371, 13.236], [2.311, 2.385, 12.403], [1.654, 7.2, 11.107], [3.967, 4.629, 5.436], [7.546, 1.38, 8.007], [0.984, 8.976, 9.308], [7.35, 9.438, 12.767], [3.644, 0.997, 6.918], [3.87, 9.921, 6.488], [9.304, 4.615, 6.479], [4.651, 3.605, 11.676], [1.226, 3.705, 5.728], [9.055, 5.814, 9.691], [8.888, 3.824, 11.856], [8.76, 9.914, 6.661], [3.258, 1.998, 5.672], [0.191, 10.258, 9.926], [6.255, 9.684, 13.955], [5.947, 2.168, 9.964], [8.676, 5.173, 12.798], [0.633, 0.554, 13.122], [2.073, 2.758, 8.595], [1.783, 2.733, 20.588], [3.48, 9.302, 22.486], [8.765, 3.945, 18.941], [8.718, 7.954, 20.662], [1.728, 8.188, 22.772], [1.792, 7.851, 20.565], [1.608, 0.208, 20.141], [3.336, 2.49, 18.426], [5.4, 5.391, 20.056], [1.627, 5.374, 20.519], [3.555, 9.939, 13.927], [3.301, 5.061, 18.837], [3.489, 1.213, 20.169], [3.487, 6.542, 20.251], [5.307, 0.148, 20.52], [10.479, 0.274, 23.874], [8.727, 4.372, 24.3], [5.226, 4.372, 24.308], [3.684, 10.359, 18.702], [8.73, 1.566, 24.249], [1.73, 9.626, 24.298], [5.237, 7.888, 20.681], [3.751, 7.708, 18.638], [6.951, 10.467, 18.541], [10.478, 9.302, 22.485], [8.727, 9.624, 24.3], [5.228, 6.815, 24.251], [3.48, 5.522, 23.876], [10.475, 1.525, 22.29], [3.48, 0.271, 23.877], [1.725, 6.816, 24.243], [8.695, 10.642, 20.436], [1.724, 1.568, 24.247], [10.42, 1.235, 20.196], [10.473, 6.638, 20.19], [8.298, 0.703, 15.912], [6.978, 0.272, 23.877], [3.481, 4.052, 22.486], [8.726, 2.936, 22.774], [7.017, 7.862, 18.743], [6.974, 4.053, 22.487], [3.48, 1.525, 22.294], [5.229, 9.623, 24.304], [2.392, 1.992, 16.526], [6.973, 6.776, 22.295], [3.434, 2.202, 14.902], [6.976, 9.304, 22.484], [10.554, 5.184, 18.608], [10.478, 6.774, 22.29], [8.727, 8.187, 22.774], [6.977, 5.521, 23.878], [5.277, 9.213, 19.01], [0.538, 2.041, 15.688], [8.664, 9.222, 18.946], [9.984, 0.22, 18.247], [6.79, 9.814, 15.956], [1.731, 4.374, 24.3], [3.479, 6.775, 22.293], [5.232, 1.566, 24.253], [8.778, 2.677, 20.6], [8.729, 6.813, 24.244], [5.095, 3.899, 18.699], [7.072, 6.507, 20.229], [10.479, 4.05, 22.485], [5.228, 8.185, 22.775], [1.73, 2.936, 22.773], [10.479, 5.522, 23.873], [10.291, 7.967, 18.668], [6.923, 1.338, 20.177], [6.915, 2.902, 18.855], [5.227, 2.935, 22.777], [6.977, 1.527, 22.293], [1.966, 10.525, 16.593], [8.342, 8.724, 16.817], [4.386, 6.799, 16.688], [3.911, 7.081, 12.469], [9.362, 6.136, 15.892], [4.635, 0.89, 14.179], [8.792, 3.297, 16.992], [1.826, 9.128, 18.448], [7.915, 6.802, 16.818], [7.76, 7.861, 12.988], [5.321, 8.889, 16.928], [2.127, 7.445, 16.45], [0.946, 5.7, 15.797], [10.58, 2.612, 18.673], [1.801, 3.976, 16.95], [5.122, 4.796, 17.015], [6.509, 6.9, 15.672], [5.552, 0.893, 15.808], [8.775, 5.393, 20.468], [5.056, 2.641, 20.576], [7.585, 5.507, 18.277], [1.817, 9.03, 14.878], [1.651, 4.042, 19.044], [9.604, 1.64, 16.808]]}, "run_times": ["melt and quench of 2 cells with the learned potential PET-MAD, 64 runs (168 atoms): 2,176 to 6,065 s each on 4 vCPUs (AMD EPYC, Intel Xeon).", "r²SCAN relaxation in VASP, 128 runs (168 atoms): 936 to 8,833 s each on 16 vCPUs (AMD EPYC, Intel Xeon).", "HSE06 single point in VASP, 4 runs (168 atoms): 1,689 to 2,091 s each on 16 vCPUs (AMD EPYC)."]}